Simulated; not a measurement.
{"formula": "Ca2TiO4", "space_group": "Pnma", "property": "point defect", "of": {"defect": "Sm on Ca's site", "site": ["Ca", "4c", 0.2223, 0.25, 0.4929]}, "method": {"name": "r²SCAN supercell at one k-point, searched from several starting structures in PBEsol, corrected for its size, and set against HSE06's band edges, with the 4f electrons of Sm held in the core, as many as Sm³⁺ has", "program": "VASP 6.6.1, with our DFT code for the band edges and the permittivity, and pydefect 0.10.1 for the correction", "known_error": "This sort of defect wasn't checked systematically, but donors' levels deeper than 0.1 eV were 0.4 eV from measured ones on average, and anion vacancies' 0.6 eV; any level at which the 4f shell of Sm gains or loses an electron is missing, and so is any charge that needs one; formation energies were 0.5 eV off for Schottky and Frenkel pairs, nearly all in halides, and a like calculation of neutral oxygen vacancies was 0.8 eV off."}, "notes": ["Charges from +1 to −1 were calculated, in a supercell of 112 atoms whose images lie 12.7 Å apart. There, at one mean-value k-point, away from Γ, VASP relaxed twelve defect structures with PBEsol, and then, with r²SCAN, the best at each charge that the defect held. A relaxation stops, often at its first step in the second functional, once it is predicted to gain under 4 meV more in the first or 8 meV in the second, and that gain is counted. One that runs out of steps may have up to 50 meV left. The size correction (after Kumagai and Oba) uses a static permittivity of 8.2 to 8.6 by axis. Of two sites it is on the one that is lowest at a charge of +1, by 0.35 eV in PBEsol. Its other charges were started only there, and on another site its levels may differ.", "Only the nearest neighbours are listed, so longer bonds may be left out. In such a compound of Ti, HSE06's gap may be too wide as well as too narrow, and the levels' depths err with it. The edges' error also passes into the formation energies of charged states, and of those with a shallow or localised carrier.", "The remaining notes are on the crystal's structure and ground state.", "In a wide-gap oxide of Ti, V, Nb, Ta, Mo or W, the gap in r²SCAN is typically 0 to 15% below the measured edge of absorption, by our tests."], "caution": "Some of these results are doubtful; see the notes after them.", "values": {"host_band_gap_eV": 5.83, "stable_charges": [1, 0], "further_charges_may_be_stable": true, "transition_levels": [{"charges": "+1/0", "above_valence_band_eV": 4.45, "below_conduction_band_eV": 1.38, "kind": "electron localised at the defect"}], "formation_energy_with_fermi_level_at_valence_band_top_eV": {"+1": -3.88, "0": 0.57}, "formation_energy_with_fermi_level_in_mid_gap_eV": -0.96, "growth_for_these_energies": {"favours_the_defect": "most", "chemical_potentials_from_elements_at_0_K_eV": {"Sm": -2.54, "Ca": -1.91}, "in_equilibrium_with": ["solid CaO from the Materials Project", "solid Ca₃SmTi₄O₁₂ (structure by analogy)"]}, "unpaired_electrons_outside_4f_shells": {"+1": 0, "0": 1}, "capture_of_a_carrier": {"charge_before": 0, "captures": "hole", "zero_phonon_line_eV": 4.45, "relaxation_energy_eV": 1.24, "mean_phonon_energy_meV": 70, "huang_rhys_factor": 17.6, "classical_barrier_to_nonradiative_capture_eV": 2.09, "emission_peak_if_radiative_eV": 3.21, "emission_width_at_300_K_eV": 0.74}}, "structure": {"cell": {"a": 11.356, "b": 6.754, "c": 5.39}, "sites": [["Ca", "4a", 0, 0, 0], ["Ca", "4c", 0.2223, 0.25, 0.4929], ["Ti", "4c", 0.4038, 0.25, 0.9351], ["O", "4c", 0.0479, 0.25, 0.7152], ["O", "4c", 0.4071, 0.25, 0.2755], ["O", "8d", 0.1633, 0.5397, 0.2802]], "relaxed_in": "r²SCAN", "starting_structure": "a guess, made by putting other elements into another crystal's structure, and relaxing or resizing it with learned potentials"}, "ground_state": {"method": "r²SCAN", "program": "our DFT code", "energy_above_hull_meV_per_atom": 0, "magnetic_order": "none"}, "notes_on_the_results": {"notes": ["Aligned by the mean electrostatic potential, HSE06's valence-band top lies 0.69 eV below r²SCAN's, and its conduction-band bottom 0.40 eV above r²SCAN's, whose gap is 4.74 eV with the supercell's settings. Unless it is said below, a deep level stays put while those edges move, so its depth changes by that edge's shift.", "At the level (+1/0) the electron is localised on a single Ti (one with 4 O neighbours). Its energy is taken from the orbital that it fills, in the distorted cell with that orbital empty, since r²SCAN would spread it out, and moves with the conduction-band bottom from r²SCAN to HSE06. It isn't known whether the defect can turn negative, since no starting structure put a second electron into the first one's distortion.", "At a charge of +1, it has 6 O at 2.30 to 2.42 Å, where Ca had 6 O at 2.31 to 2.47 Å. At a charge of 0 the defect has the localised electron. 84% of its orbital is on one Ti. The Ti's 4 bonds to O, of 1.83 Å, lengthen by between 0.04 and 0.15 Å.", "At a charge of 0 the defect can capture a hole from the valence-band top, which frees 4.45 eV. The atoms then move, by 2.2 amu^½ Å in mass-weighted distance, and give 1.24 eV to phonons, so the emission peaks at 3.21 eV. Of that relaxation, 0.28 eV is the correction for the cell's size, mostly for the ions' polarisation beyond it. The motion and its forces are only those within the cell. By the forces that set off that motion, the phonons' mean energy is 70 meV, and so the Huang–Rhys factor is 18. That makes the band 0.69 eV wide at half its height in the cold, and 0.74 eV at 300 K. The two states' parabolas cross 2.1 eV up, which is the classical barrier to capture without light. Any error in HSE06's gap passes into these energies. Stiff modes rule the phonons' mean energy, so the Huang–Rhys factor is a lower bound. This isn't the light of a transition within Sm's own d or f shells, which wasn't calculated. The hole is taken from its band's edge, though by this method it first traps itself in this crystal, by 0.49 eV, which would lower the zero-phonon line by as much. In our tests in GaN, this method's emission peaks were 0.15 to 0.9 eV too low.", "The 4f electrons of Sm are held in the core, so any band edge, level or trapping that they would bring is left out. At a charge of −1 the extra electrons spread widely from each of the search's usual starting structures that settled in PBEsol, whose conduction band lies too low. So four distorted starting structures were relaxed again at a k-point where that band lies 0.19 eV higher. None gave a settled structure with those electrons localised in the gap. A DX centre isn't ruled out.", "These further numbers aren't settled. A state at a charge of −1 isn't counted, since this method can't put a further, loosely held electron on the same footing as the trapped first one. If it is counted, then by r²SCAN's own states, at +1, 0 and −1, without the trapped one, (0/−1) lies 0.15 eV below the conduction-band bottom. A carrier in a wide orbital is counted from its band edge there, and moves with it from r²SCAN to HSE06. The energy of so spread an electron depends on the cell. At its one k-point, the perfect crystal's lowest empty level lies 0.14 eV above the conduction-band bottom.", "By this method an electron also traps itself in the perfect crystal, by 0.63 eV, so no more than the rest of its depth binds it to the defect.", "O₂ is taken as no richer than at 1000 K and 1 bar, and all else is at 0 K. With the Fermi level less than 3.88 eV above the valence-band top its energy is below zero, so it would form until it had pushed the Fermi level back."]}, "run_times": {"this_property": ["Our DFT code, r²SCAN single point (28 atoms, 24 k-points): 15 s on 4 vCPUs (AMD EPYC).", "Our DFT code, HSE06 single point (28 atoms, 18 k-points): 84 s on 16 vCPUs (AMD EPYC).", "Our DFT code, r²SCAN single point with band energies (28 atoms, 64 k-points, bands at 4 k-points): 12 s on 16 vCPUs (AMD EPYC).", "Our DFT code, r²SCAN DFPT Γ-point phonons, permittivity and Born charges with their ground state (28 atoms, 24 k-points, further k-points of its own for the field's response): 58 s on 16 vCPUs (AMD EPYC).", "pydefect, finite-size charge corrections, 21 runs: 2 to 3 s each on 4 vCPUs (AMD EPYC), summing to 59 s.", "Its runs, timed or not, include those on the perfect crystal, and any on an element, but not those behind its hull of competing phases."]}}